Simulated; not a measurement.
{"formula": "Cr2GaC", "space_group": "P6_3/mmc", "property": "the elastic constants, and the bulk, shear and Young's moduli", "method": {"name": "small strains, starting from the crystal as relaxed in rev-vdW-DF2", "program": "VASP 6.6.1", "run_in": "rev-vdW-DF2", "as_run": ["VASP strained the relaxed crystal, in rev-vdW-DF2."], "in_general": "The cell is strained slightly along each independent direction, its atoms are relaxed, and the elastic constants are read from the stresses, in the ground state's own method and magnetic order. The moduli are Hill's means for a dense polycrystal at 0 K. They say how a perfect crystal gives at first, and nothing of when it yields or breaks. Our DFT code, VASP or ABINIT gives the forces and stresses, and our own scripts fit the constants to them. Outside our DFT code they also relax the atoms, and they correct VASP's stress for its cutoff."}, "notes": ["VASP strained the relaxed crystal, in rev-vdW-DF2."], "values": {"bulk_modulus_in_GPa": 177, "shear_modulus_in_GPa": 118, "Young's_modulus_in_GPa": 291}, "structure": {"cell": {"a": 2.864, "c": 12.425}, "sites": [["Cr", "4f", "1/3", "2/3", 0.585], ["Ga", "2c", "1/3", "2/3", 0.25], ["C", "2a", 0, 0, 0]], "relaxed_in": "rev-vdW-DF2", "starting_structure": "a calculated one from the Materials Project"}, "notes_on_the_results": {"notes": ["Elastic constants in GPa (atoms relaxed under strains of about 2%, x along a and y in the plane of a and b, averaged over magnetic domains): C₁₁ = 318, C₁₂ = 80.0, C₁₃ = 119, C₃₃ = 326, C₄₄ = 131.", "A polycrystal, by Hill's mean: bulk modulus 177 GPa, shear modulus 118 GPa, Young's modulus 291 GPa, Poisson's ratio 0.23."]}, "run_times": {"this_calculation": ["The learned potential PET-OMat, finite-difference Hessian to precondition DFT's relaxation, 7 runs (16 atoms): 9 to 11 s each on 4 vCPUs (Intel Xeon), summing to 71 s.", "VASP, rev-vdW-DF2 relaxation in a fixed cell for the elastic constants, 7 runs (16 atoms, 1,200 k-points, spin-polarised): from 43 min (2 steps) to 3.9 h (3 steps) on 32 vCPUs, summing to 17 h.", "Together these used 559 vCPU-hours."]}}